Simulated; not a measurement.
{"formula": "Fe3Zn4", "space_group": "I4/mmm", "property": "plasma frequency and Fermi velocity", "method": {"name": "r²SCAN", "program": "The DFT code and BoltzTraP2 26.3.1", "known_error": "In our tests on 28 metals, its plasma frequencies missed the measured ones by 13% in the median and were mostly too high, most of all in the magnets Fe and FeSn, at 1.7 and 2.6 times the measured."}, "notes": ["BoltzTraP2 interpolated the bands from 555 irreducible k-points. The sums over the Fermi surface are at 300 K, without spin–orbit coupling. The plasma frequency is Drude's, unscreened. All electrons are taken to have one mean free path λ, which isn't calculated. Correlations that make electrons heavier are left out.", "These are the figures of the magnetic order that is given, and can change much with that order.", "The remaining notes are on the crystal's structure and ground state.", "r²SCAN puts the magnetic metals Cr, Fe and Co too low in energy beside many of their compounds, so one that has been made can seem unstable, most of all where that element is among its competing phases.", "r²SCAN can give a metal moments that are too large, or that the real one lacks, and can choose the wrong order."], "caution": "The crystal's structure or ground state is in some doubt; see the notes after the results.", "values": {"plasma_frequency_eV": 6.4, "rms_fermi_velocity_1e5_m_per_s": 7.98, "resistivity_times_mean_free_path_1e-16_ohm_m2": 11.2, "lowest_plasma_frequency_eV": 5.98, "highest_plasma_frequency_eV": 6.61, "resistivity_times_mean_free_path_along_best_axis_1e-16_ohm_m2": 9.79, "resistivity_times_mean_free_path_along_worst_axis_1e-16_ohm_m2": 15.8, "spin_polarisation_of_current_percent": 70}, "structure": {"cell": {"a": 2.565, "c": 27.443}, "sites": [["Fe", "2a", 0, 0, 0], ["Fe", "4e", 0, 0, 0.2854], ["Zn", "4e", 0, 0, 0.1445], ["Zn", "4e", 0, 0, 0.4303]], "relaxed_in": "r²SCAN", "starting_structure": "a calculated one from the Alexandria database"}, "ground_state": {"method": "r²SCAN", "program": "dft", "energy_above_hull_meV_per_atom": 30, "magnetic_order": "ferromagnetic", "kind_of_order_is_decided_in_this_method": false}, "notes_on_the_results": {"notes": ["The plasma frequency is 6.61 eV in the ab plane and 5.98 along c, with a root mean square of 6.40.", "The resistivity times λ is 9.79 × 10⁻¹⁶ Ω m² in the ab plane and 15.8 along c, with a harmonic mean of 11.2.", "The mean plasma frequency is 5.91 eV for the majority spin and 2.47 eV for the minority spin, which add in squares. In these sums the two spins have 0.14 and 0.18 states per eV and atom, with root-mean-square velocities of 11.2 and 4.09 × 10⁵ m/s. With one relaxation time, the current's spin polarisation is 70%, in favour of the majority spin.", "The remaining notes are on the crystal's structure and ground state.", "The crystal's relaxation moved far from the starting structure.", "The magnetic order is undecided, since the lowest states are too close to rank with confidence."]}, "run_times": {"this_property": ["r²SCAN single point with band energies, 5 runs (7 atoms, 968 k-points, spin-polarised): from 15 s (bands at 92 k-points) to 35 s (bands at 320 k-points) on 16 vCPUs (Intel Xeon), summing to 2.1 min.", "BoltzTraP2, band interpolation and Boltzmann transport, 3 runs (7 atoms): from 20 s (13 bands, 92 irreducible k-points) to 35 s (14 bands, 555 irreducible k-points) on 4 vCPUs (AMD EPYC), summing to 85 s.", "Together these used 40 vCPU-minutes."]}}